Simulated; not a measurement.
{"formula": "Ca2Ni3Sn5", "space_group": "Cmc2_1", "property": "Mössbauer parameters", "of": {"nucleus": "119Sn"}, "method": {"name": "r²SCAN", "program": "dft", "known_error": "In our tests its isomer shifts missed 27 measured ones by 0.12 mm/s on average, and its splittings were typically a quarter off, and too large for tin(II)."}, "notes": ["The parameters are for atoms at rest. Velocities are for the γ ray of 23.87 keV. The splitting has the sign of eQVzz, for the excited level's tabulated quadrupole moment Q of −132 mb (Stone, IAEA, INDC(NDS)-0833, 2021). A site's number counts its element's sites in the structure's order.", "The isomer shift is against CaSnO₃ or SnO₂, from the density at the nucleus by a straight line that is fitted to the measured shifts of 27 sites. How well it ranks similar crystals hasn't been tested.", "Spin–orbit coupling is left out, which can move the gradients at and beside Sn. In our tests it moved some heavy elements' by next to nothing, and Bi's in Bi₂Se₃ by over half.", "Where the asymmetry is near 1, the signs and Vzz's axis say little."], "structure": {"cell": {"a": 4.329, "b": 26.093, "c": 7.169}, "sites": [["Ca", "4a", 0, 0.0256, 0], ["Ca", "4a", 0, 0.3276, 0.016], ["Ni", "4a", 0, 0.1076, 0.7424], ["Ni", "4a", 0, 0.2783, 0.524], ["Ni", "4a", 0, 0.4489, 0.7845], ["Sn", "4a", 0, 0.0936, 0.3812], ["Sn", "4a", 0, 0.2037, 0.8148], ["Sn", "4a", 0, 0.2121, 0.2341], ["Sn", "4a", 0, 0.3797, 0.497], ["Sn", "4a", 0, 0.4519, 0.1639]], "relaxed_in": "r²SCAN", "starting_structure": "a calculated one from the Alexandria database"}, "values": {"sites": {"Sn1": {"isomer_shift_mm_per_s": 2.02, "quadrupole_splitting_mm_per_s": -1.86, "Vzz_1e21_V_per_m2": 22.0, "asymmetry": 0.37, "Vzz_axis": "at 85° to its shortest bond (to Ni)"}, "Sn2": {"isomer_shift_mm_per_s": 1.93, "quadrupole_splitting_mm_per_s": -0.8, "Vzz_1e21_V_per_m2": 9.03, "asymmetry": 0.68, "Vzz_axis": "towards a neighbouring Ni"}, "Sn3": {"isomer_shift_mm_per_s": 2.07, "quadrupole_splitting_mm_per_s": -0.92, "Vzz_1e21_V_per_m2": 11.0, "asymmetry": 0.03, "Vzz_axis": "at 88° to its shortest bond (to Ni)"}, "Sn4": {"isomer_shift_mm_per_s": 2.08, "quadrupole_splitting_mm_per_s": 0.8, "Vzz_1e21_V_per_m2": -8.71, "asymmetry": 0.84, "Vzz_axis": "at 22° to its shortest bond (to Ni)"}, "Sn5": {"isomer_shift_mm_per_s": 1.81, "quadrupole_splitting_mm_per_s": -0.43, "Vzz_1e21_V_per_m2": 5.13, "asymmetry": 0.0, "Vzz_axis": "along c (towards a neighbouring Ni)"}}, "mean_isomer_shift_mm_per_s": 1.98}, "ground_state": {"method": "r²SCAN", "program": "dft", "energy_above_hull_meV_per_atom": 28, "magnetic_order": "none"}, "notes_on_the_results": {"notes": ["By Löwdin's projections, Sn1's valence shell holds 1.47 s and 2.89 p electrons, of which the p orbital along the axis of Vzz holds 0.79 electrons, and the two across it 1.05 each on average; Sn2's valence shell holds 1.44 s and 2.81 p electrons, of which the p orbital along the axis of Vzz holds 0.87 electrons, and the two across it 0.97 each on average; Sn3's valence shell holds 1.47 s and 2.81 p electrons, of which the p orbital along the axis of Vzz holds 0.85 electrons, and the two across it 0.98 each on average. These counts move charge from anions to cations, so they compare only between sites with like neighbours, and to about 0.03 electron. In our tests such counts followed large changes of a gradient, but not always those of about 10%. In a few test crystals an s electron was worth about +3.6 mm/s of shift, and a p electron −0.4."]}, "run_times": {"this_property": ["r²SCAN single point with electric field gradients, 2 runs (20 atoms): 44 s (288 k-points) and 1.9 min (450 k-points) on 16 vCPUs (Intel Xeon).", "r²SCAN single point (20 atoms, 288 k-points): 2.1 min on 16 vCPUs (Intel Xeon).", "Together these used 76 vCPU-minutes."]}}